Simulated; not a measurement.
{"formula": "Ta4FeCu", "space_group": "P4/mcc", "property": "Bader charges", "method": {"name": "r²SCAN, with Bader's analysis of the density", "program": "our DFT code", "known_error": "In our tests on over 100 crystals, our DFT code's and VASP's mean charges of an element differed by 0.01 e in the median, and by about 0.3 e at most, in perchlorates, where our DFT code's match a calculation with all the electrons."}, "notes": ["A Bader charge is not an oxidation state: in a salt it's usually smaller, and in an alloy it also counts how the atoms share the space.", "Our own script averages the atoms' charges, and gives any maximum of the density on a bond between two like atoms of a non-metal or metalloid to those atoms.", "Electrons between the atoms, as in an electride, count as an atom's unless the density has a maximum there.", "The values leave out spin–orbit coupling.", "The remaining notes are on the crystal's structure and ground state.", "r²SCAN puts the magnetic metals Cr, Fe and Co too low in energy beside many of their compounds, so one that has been made can seem unstable, most of all where that element is among its competing phases.", "r²SCAN can give a metal moments that are too large, or that the real one lacks, and can choose the wrong order."], "structure": {"cell": {"a": 6.246, "c": 4.869}, "sites": [["Ta", "8m", 0.1534, 0.3362, 0], ["Fe", "2a", 0, 0, 0.25], ["Cu", "2c", 0.5, 0.5, 0.25]], "relaxed_in": "r²SCAN", "starting_structure": "a calculated one from the Alexandria database"}, "values": {"mean_charges_e": {"Ta": 0.58, "Fe": -1.21, "Cu": -1.12}, "mean_basin_volumes_Å3": {"Ta": 16.5, "Fe": 14.2, "Cu": 14.7}}, "ground_state": {"method": "r²SCAN", "program": "our DFT code", "energy_above_hull_meV_per_atom": 39, "magnetic_order": "antiferromagnetic"}, "run_times": {"this_property": ["Our DFT code, r²SCAN single point with Bader charges (24 atoms, 224 k-points, spin-polarised): 73 s on 16 vCPUs (AMD EPYC)."]}}